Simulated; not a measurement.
{"formula": "Sr4Cu2O7", "space_group": "P2_1/c", "property": "point defect", "of": {"defect": "interstitial H"}, "method": {"name": "DD-RSH-CAM supercell at one k-point, with the atoms held where r²SCAN left them after a search in PBEsol, and corrected for its size", "program": "VASP 6.6.1, with our DFT code for the band gap and the permittivities, and pydefect 0.10.1 for the correction"}, "notes": ["Charges from +1 to −1 were calculated, in a supercell of 104 atoms whose images lie 10.9 Å apart. There, at one mean-value k-point, away from Γ, VASP relaxed eleven defect structures with PBEsol, and then, with r²SCAN, the best at each charge that the defect held. A relaxation stops, often at its first step in the second functional, once it is predicted to gain under 4 meV more in the first or 8 meV in the second, and that gain is counted. One that runs out of steps may have up to 50 meV left. The size correction (after Kumagai and Oba) uses a static permittivity of 11.6 to 16.5 by axis.", "The remaining notes are on the crystal's structure and ground state.", "In our tests on oxides and fluorides of Cu or Ag that is beyond divalent, the gap in r²SCAN was typically 45 to 65% narrower than HSE06's, which may itself be too wide."], "caution": "Some of these results are doubtful; see the notes after them.", "values": {"host_band_gap_eV": 3.27, "stable_charges": null, "transition_levels": null}, "structure": {"cell": {"a": 6.711, "b": 5.449, "c": 10.74, "beta": 113.7}, "sites": [["Sr", "4e", 0.2876, 0.2247, 0.2051], ["Sr", "4e", 0.2876, 0.7339, 0.4397], ["Cu", "4e", 0.0006, 0.2437, 0.3831], ["O", "2a", 0, 0, 0], ["O", "4e", 0.0007, 0.5066, 0.7749], ["O", "4e", 0.3081, 0.7277, 0.1892], ["O", "4e", 0.3092, 0.2361, 0.4646]], "relaxed_in": "r²SCAN", "starting_structure": "a calculated one from the Materials Project"}, "ground_state": {"method": "r²SCAN", "program": "our DFT code", "energy_above_hull_meV_per_atom": 0, "magnetic_order": "none"}, "notes_on_the_results": {"notes": ["VASP then ran DD-RSH-CAM on four of the defect's structures and on the perfect cell, with the atoms held. Those are the states that were stable in r²SCAN or might become so, and the hybrid hasn't tested any other charge. The valence-band top is the perfect cell's highest level, moved by r²SCAN's step from its k-point to the true top, and the gap of 3.3 eV is DD-RSH-CAM's by our DFT code. DD-RSH-CAM's share of exact exchange falls from 100% at short range to 15% at long range, which is the inverse of the crystal's electronic permittivity, and is half way between at 0.4 Å. In our tests DD-RSH-CAM gives Cu₂O its measured gap, but makes those of CuCl, CuBr and CuI 0.5 to 0.8 eV too wide.", "The defect seems to be neutral at every Fermi level, with no level found in the gap. No positive state was found to be stable in the gap. No negative state was found to be stable in the gap.", "Counting from the valence-band top, the study from r²SCAN's energies, in HSE06's gap of 2.2 eV, has (+1/0) at 1.51 eV. That puts (+1/0) 0.66 eV below HSE06's conduction-band bottom.", "At a charge of 0, with one unpaired electron, it has 1 O at 0.99 Å.", "At a charge of 0, DD-RSH-CAM leaves a force of 1.6 eV/Å, net of any in the perfect cell, on an atom, so that state might gain up to some tenths of an eV by relaxing.", "At a charge of 0 the host's own atoms have taken moments in the hybrid, which the runs without spin lack. That can make it far too stable, so these levels and energies can't be trusted.", "In our runs such a defect very seldom keeps an odd electron at every Fermi level, so another stable charge and its level may well have been missed. Only its likeliest places were calculated, so a lower one may have been missed. Only the nearest neighbours are listed, so longer bonds may be left out."], "on_the_method": {"known_error": "This sort of defect wasn't checked systematically, but donors' levels deeper than 0.1 eV were 0.4 eV from measured ones on average, and anion vacancies' 0.2 eV."}}, "run_times": {"this_property": ["Our DFT code, r²SCAN DFPT permittivity and Born charges with their ground state (26 atoms, 72 k-points, further k-points of its own for the field's response): 43 s on 16 vCPUs (AMD EPYC).", "Our DFT code, RPA@r²SCAN dielectric matrix at one q-point with its ground state (26 atoms, 2 k-points, 1,500 empty bands, 150 eV screening cutoff): 49 s on 16 vCPUs (AMD EPYC).", "Our DFT code, DD-RSH-CAM single point (26 atoms, 50 k-points): 7.1 min on 16 vCPUs (AMD EPYC).", "Our DFT code, DD-RSH-CAM's screened stand-in single point with band energies (26 atoms, 50 k-points, bands at 5 k-points): 8.9 min on 16 vCPUs (AMD EPYC).", "Our DFT code, r²SCAN single point (26 atoms, 36 k-points): 17 s on 4 vCPUs (AMD EPYC).", "Our DFT code, HSE06 single point with band energies (26 atoms, 50 k-points, bands at 5 k-points): 6.5 min on 16 vCPUs (AMD EPYC).", "Our DFT code, r²SCAN single point with band energies (26 atoms, 64 k-points, bands at 4 k-points): 11 s on 16 vCPUs (Intel Xeon).", "Our DFT code, r²SCAN DFPT Γ-point phonons, permittivity and Born charges with their ground state (26 atoms, 72 k-points, further k-points of its own for the field's response): 2.9 min on 16 vCPUs (AMD EPYC).", "pydefect, finite-size charge corrections, 20 runs: 2 to 5 s each on 4 vCPUs (AMD EPYC), summing to 57 s.", "Its runs, timed or not, include those on the perfect crystal, and the semilocal search for the defect's structures."]}}